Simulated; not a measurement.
{"material": "amorphous B₀.₇Ca₀.₃O₁.₃₅ on GaN", "family": "amorphous insulators on GaN and silicon carbide", "design": {"channel": "GaN", "host": "B", "guest": "Ca", "share": 0.3, "nitrogen": 0}, "what": "one cell of amorphous B₀.₇Ca₀.₃O₁.₃₅", "formula": "Ca16B38O73", "method": "Quenched from the melt with the learned potential PET-MAD, which also gave the vibrations, and relaxed with its cell in r²SCAN (our DFT code). The gap with vibrations is from one snapshot, so its difference from the gap at rest is noisy. A gap is at Γ. It passes over one filled level for every 20 anions, and up to as many empty ones that are spread over fewer than ten atoms. The optical permittivity is from r²SCAN in VASP.", "check_against_measurements": {"summary": "Barriers for holes were compared with 18 photoemission values from three groups, mostly of simple oxides on GaN. A change of insulator within one group's values was 0.63 eV off, against 1.03 eV for predicting no change, but among the metal oxides alone it was hardly better than predicting no change. Barriers for electrons failed the same check (1.6 eV off, no better than no change), and oxynitrides, the interface's own dipole and the other properties are unchecked.", "properties": {"barrier for holes": {"bar": "missed, with an error in a change of 0.63 eV, where 0.5 was allowed and predicting no change gives 1.03", "least_change_taken_as_resolved": "0.65 eV"}}, "failed": {"barrier for electrons": "an error in a change of 1.63 eV, against a bar of 0.50 and 1.60 for predicting no change"}}, "known_limit": "Against 12 measured cases on GaN and SiC, ten of this method's conduction edges were within about 0.8 eV, as often high as low. MgO's was about 3 eV too low, and that of an oxide of Al and Ti 1.5 eV too high. So a change in the barrier for electrons between insulators was no better than predicting none.", "caveats": ["By our own rule, a cell is partly crystallised if its cations' strongest Bragg peak is over half a perfect crystal's. Glassy ones have 0.15 to 0.4 of it, and some lie between.", "The hybrid's gaps of these glasses can miss those of real films by about 2 eV either way. Silica's is 9.9 eV against a measured 8.9 (Afanas'ev and Stesmans, 2000), and MgO's barriers on GaN are 2.3 eV for holes and 0.1 for electrons, against a measured 1.2 and 2.8 (Supardan and colleagues, 2019)."], "quench_ps": 14.7, "partly_crystallised": false, "density_g_cm3": 2.044, "optical_permittivity_zz": 2.275, "gap_ev": {"r2scan": 4.925, "hse06": 6.011, "dielectric_dependent_pbe0": 8.595, "dielectric_dependent_pbe0_with_vibrations": 8.035}, "cations": {"B": {"anions_around": 2.895, "median_bond_angstrom": 1.384}, "Ca": {"anions_around": 6.25, "median_bond_angstrom": 2.389}}, "largest_force_left_ev_angstrom": 0.294, "structure_from_learned_potential": {"lattice_angstrom": [[12.357, 0.0, 0.0], [0.0, 12.357, 0.0], [0.0, 0.0, 12.357]], "sites_fractional": [["O", 0.8445, 0.0319, 0.5602], ["O", 0.7982, 0.1822, 0.176], ["B", 0.7512, 0.9872, 0.5187], ["O", 0.6756, 0.174, 0.637], ["O", 0.117, 0.449, 0.32], ["B", 0.9025, 0.4846, 0.8687], ["O", 0.5548, 0.2552, 0.4765], ["O", 0.6519, 0.9926, 0.5668], ["O", 0.8341, 0.7511, 0.7675], ["B", 0.7782, 0.1887, 0.6663], ["O", 0.265, 0.8738, 0.1341], ["B", 0.5723, 0.1107, 0.827], ["O", 0.1145, 0.0987, 0.9786], ["B", 0.0482, 0.5255, 0.3749], ["O", 0.408, 0.1502, 0.4249], ["B", 0.9056, 0.3028, 0.936], ["O", 0.9505, 0.7959, 0.6142], ["B", 0.1619, 0.3552, 0.3636], ["B", 0.8873, 0.8242, 0.6954], ["O", 0.9554, 0.6963, 0.9048], ["B", 0.5903, 0.4133, 0.139], ["B", 0.3435, 0.7437, 0.7564], ["B", 0.0799, 0.9886, 0.6421], ["B", 0.6153, 0.0734, 0.6391], ["O", 0.5413, 0.4385, 0.2253], ["O", 0.4922, 0.5761, 0.696], ["B", 0.5748, 0.7251, 0.0127], ["Ca", 0.1054, 0.939, 0.1999], ["O", 0.5052, 0.1921, 0.7818], ["Ca", 0.4419, 0.3216, 0.3407], ["B", 0.3058, 0.4662, 0.4483], ["O", 0.2962, 0.5133, 0.5452], ["O", 0.257, 0.4551, 0.084], ["O", 0.5744, 0.6323, 0.4218], ["O", 0.8503, 0.5633, 0.8108], ["O", 0.9709, 0.1617, 0.0927], ["O", 0.1784, 0.7606, 0.2622], ["O", 0.0052, 0.9264, 0.3645], ["B", 0.4845, 0.1686, 0.4953], ["B", 0.8681, 0.2106, 0.1017], ["O", 0.5243, 0.9606, 0.2088], ["Ca", 0.2267, 0.3841, 0.647], ["Ca", 0.3012, 0.5984, 0.9727], ["O", 0.0056, 0.6017, 0.314], ["B", 0.0474, 0.9932, 0.4375], ["B", 0.6692, 0.2508, 0.4621], ["O", 0.604, 0.0324, 0.7515], ["O", 0.7559, 0.9749, 0.2394], ["O", 0.0452, 0.3887, 0.6306], ["O", 0.1123, 0.6352, 0.0048], ["O", 0.3801, 0.3011, 0.0324], ["O", 0.8839, 0.4318, 0.5277], ["O", 0.4668, 0.4766, 0.8716], ["B", 0.4365, 0.1616, 0.6936], ["Ca", 0.2101, 0.0236, 0.8536], ["O", 0.3202, 0.7206, 0.3872], ["O", 0.4613, 0.7938, 0.2872], ["O", 0.7719, 0.6818, 0.4378], ["O", 0.8781, 0.3764, 0.8554], ["Ca", 0.1363, 0.5792, 0.1773], ["O", 0.62, 0.7902, 0.9484], ["Ca", 0.1408, 0.7812, 0.6179], ["O", 0.6004, 0.1174, 0.9301], ["B", 0.674, 0.6589, 0.4286], ["B", 0.4002, 0.2449, 0.1316], ["Ca", 0.8567, 0.0959, 0.3314], ["O", 0.7702, 0.9328, 0.4234], ["Ca", 0.7174, 0.9133, 0.8519], ["Ca", 0.4257, 0.6379, 0.5344], ["O", 0.0461, 0.1065, 0.4161], ["B", 0.282, 0.1806, 0.706], ["O", 0.1348, 0.7328, 0.448], ["O", 0.9989, 0.0596, 0.6711], ["O", 0.3314, 0.7532, 0.6552], ["O", 0.8366, 0.2775, 0.6298], ["O", 0.718, 0.3482, 0.4936], ["O", 0.4978, 0.1137, 0.6016], ["O", 0.531, 0.6587, 0.0766], ["Ca", 0.9986, 0.2386, 0.7254], ["O", 0.8435, 0.2901, 0.0236], ["B", 0.1233, 0.1486, 0.3438], ["B", 0.4807, 0.5275, 0.7837], ["B", 0.8835, 0.0314, 0.6708], ["B", 0.8708, 0.9423, 0.0608], ["O", 0.2307, 0.4995, 0.8022], ["O", 0.1415, 0.9391, 0.7164], ["O", 0.7183, 0.1725, 0.4106], ["B", 0.3773, 0.8177, 0.3589], ["B", 0.3068, 0.3651, 0.1001], ["O", 0.1805, 0.2045, 0.7267], ["B", 0.0317, 0.162, 0.9982], ["O", 0.0456, 0.5159, 0.4863], ["O", 0.3196, 0.2999, 0.195], ["B", 0.2067, 0.7385, 0.3706], ["O", 0.3761, 0.4933, 0.3702], ["O", 0.301, 0.6757, 0.1426], ["O", 0.9551, 0.9078, 0.104], ["B", 0.5427, 0.8719, 0.2658], ["Ca", 0.9449, 0.7492, 0.4264], ["O", 0.3439, 0.0912, 0.736], ["B", 0.7197, 0.918, 0.3224], ["O", 0.8578, 0.9295, 0.7254], ["O", 0.6372, 0.8438, 0.3177], ["Ca", 0.5324, 0.3082, 0.9245], ["O", 0.3612, 0.2488, 0.6593], ["O", 0.1044, 0.6437, 0.7351], ["Ca", 0.4547, 0.613, 0.2477], ["O", 0.1852, 0.0867, 0.2816], ["B", 0.2593, 0.7737, 0.1719], ["Ca", 0.6481, 0.0727, 0.1227], ["Ca", 0.3681, 0.0424, 0.2776], ["O", 0.9947, 0.238, 0.9169], ["B", 0.0212, 0.6173, 0.9518], ["O", 0.8339, 0.1213, 0.7354], ["O", 0.7896, 0.9766, 0.0077], ["B", 0.9925, 0.4432, 0.5528], ["B", 0.811, 0.3534, 0.5494], ["O", 0.0953, 0.9605, 0.5341], ["O", 0.4739, 0.1793, 0.1668], ["O", 0.1165, 0.2607, 0.3374], ["B", 0.1658, 0.5715, 0.7694], ["O", 0.6321, 0.3838, 0.0521], ["O", 0.9832, 0.5096, 0.9399], ["O", 0.347, 0.7357, 0.8573], ["O", 0.2484, 0.3634, 0.4342], ["O", 0.3499, 0.9119, 0.3952], ["B", 0.8812, 0.6702, 0.8267]]}, "structure_after_r2scan": {"lattice_angstrom": [[12.45, 0.372, 0.524], [0.372, 12.202, 0.255], [0.524, 0.255, 11.909]], "sites_fractional": [["O", 0.8494, 0.0407, 0.5735], ["O", 0.7703, 0.188, 0.1897], ["B", 0.7617, 0.9908, 0.5414], ["O", 0.6648, 0.1701, 0.6875], ["O", 0.1471, 0.4815, 0.315], ["B", 0.9274, 0.4922, 0.8959], ["O", 0.5507, 0.257, 0.5125], ["O", 0.6606, 0.9976, 0.591], ["O", 0.8423, 0.7233, 0.7262], ["B", 0.7697, 0.1769, 0.7034], ["O", 0.2459, 0.8582, 0.0532], ["B", 0.5621, 0.0667, 0.8726], ["O", 0.094, 0.0436, 0.0141], ["B", 0.0481, 0.5338, 0.368], ["O", 0.4121, 0.1529, 0.4647], ["B", 0.9362, 0.3006, 0.9717], ["O", 0.9463, 0.8029, 0.5689], ["B", 0.1818, 0.3807, 0.3621], ["B", 0.8907, 0.8124, 0.6675], ["O", 0.9504, 0.7147, 0.8813], ["B", 0.5943, 0.3875, 0.0877], ["B", 0.3198, 0.7727, 0.7035], ["B", 0.0877, 0.9825, 0.644], ["B", 0.6128, 0.0647, 0.6758], ["O", 0.5539, 0.4153, 0.1844], ["O", 0.5187, 0.6089, 0.6456], ["B", 0.6377, 0.6986, 0.0044], ["Ca", 0.1266, 0.95, 0.1902], ["O", 0.4787, 0.1436, 0.8457], ["Ca", 0.4727, 0.3174, 0.3423], ["B", 0.3262, 0.4743, 0.4454], ["O", 0.3045, 0.5231, 0.5427], ["O", 0.2408, 0.4645, 0.0492], ["O", 0.5828, 0.6456, 0.3362], ["O", 0.8656, 0.5555, 0.828], ["O", 0.9531, 0.1366, 0.1312], ["O", 0.1798, 0.7347, 0.1986], ["O", 0.0116, 0.9598, 0.3614], ["B", 0.4839, 0.1693, 0.5357], ["B", 0.8603, 0.2117, 0.1324], ["O", 0.5098, 0.9785, 0.264], ["Ca", 0.2229, 0.374, 0.6364], ["Ca", 0.2937, 0.6075, 0.9232], ["O", 0.99, 0.597, 0.301], ["B", 0.0518, 0.0186, 0.4373], ["B", 0.6664, 0.2513, 0.4935], ["O", 0.601, 0.0032, 0.7818], ["O", 0.7402, 0.9641, 0.2648], ["O", 0.0405, 0.3817, 0.6355], ["O", 0.1159, 0.6753, 0.9718], ["O", 0.3818, 0.3102, 0.028], ["O", 0.8767, 0.4205, 0.5418], ["O", 0.4534, 0.507, 0.8245], ["B", 0.4218, 0.1372, 0.7461], ["Ca", 0.2062, 0.9351, 0.8849], ["O", 0.3146, 0.7187, 0.3313], ["O", 0.4386, 0.8341, 0.3849], ["O", 0.7708, 0.7103, 0.3394], ["O", 0.9328, 0.3797, 0.887], ["Ca", 0.0991, 0.5722, 0.142], ["O", 0.6854, 0.774, 0.9497], ["Ca", 0.1285, 0.7775, 0.5709], ["O", 0.6074, 0.0588, 0.9688], ["B", 0.6777, 0.6788, 0.3385], ["B", 0.3953, 0.2682, 0.1399], ["Ca", 0.8554, 0.0861, 0.3341], ["O", 0.7839, 0.9288, 0.4468], ["Ca", 0.7492, 0.9333, 0.8835], ["Ca", 0.4386, 0.6527, 0.4836], ["O", 0.0432, 0.1346, 0.4247], ["B", 0.2706, 0.1733, 0.7409], ["O", 0.1259, 0.73, 0.3946], ["O", 0.0014, 0.0527, 0.6821], ["O", 0.3183, 0.7644, 0.599], ["O", 0.8259, 0.2688, 0.665], ["O", 0.7098, 0.3452, 0.5294], ["O", 0.4964, 0.1072, 0.6436], ["O", 0.59, 0.6236, 0.0604], ["Ca", 0.9939, 0.2305, 0.7421], ["O", 0.8759, 0.3107, 0.0701], ["B", 0.1192, 0.1817, 0.3469], ["B", 0.4877, 0.5582, 0.7339], ["B", 0.8911, 0.0213, 0.6833], ["B", 0.8842, 0.9096, 0.1131], ["O", 0.217, 0.5003, 0.7835], ["O", 0.143, 0.9153, 0.7111], ["O", 0.7192, 0.1747, 0.4344], ["B", 0.3423, 0.8289, 0.3351], ["B", 0.301, 0.3839, 0.0866], ["O", 0.1714, 0.2075, 0.728], ["B", 0.0193, 0.1231, 0.0301], ["O", 0.034, 0.5095, 0.4817], ["O", 0.3167, 0.3406, 0.197], ["B", 0.2013, 0.7258, 0.3113], ["O", 0.409, 0.4952, 0.3679], ["O", 0.3391, 0.6779, 0.0844], ["O", 0.9533, 0.8627, 0.1734], ["B", 0.5224, 0.901, 0.344], ["Ca", 0.9362, 0.7761, 0.374], ["O", 0.3234, 0.0728, 0.7676], ["B", 0.7091, 0.921, 0.3651], ["O", 0.8721, 0.9101, 0.7264], ["O", 0.6129, 0.8769, 0.4], ["Ca", 0.4998, 0.3257, 0.8688], ["O", 0.3606, 0.2432, 0.7221], ["O", 0.0884, 0.6412, 0.7005], ["Ca", 0.4634, 0.5987, 0.2042], ["O", 0.182, 0.1236, 0.2726], ["B", 0.2628, 0.7603, 0.1051], ["Ca", 0.6386, 0.0685, 0.1507], ["Ca", 0.3526, 0.0725, 0.3133], ["O", 0.9975, 0.2056, 0.9448], ["B", 0.023, 0.6486, 0.9381], ["O", 0.8273, 0.0986, 0.7653], ["O", 0.8252, 0.9586, 0.0433], ["B", 0.9846, 0.4351, 0.557], ["B", 0.8044, 0.3461, 0.577], ["O", 0.1074, 0.9728, 0.5265], ["O", 0.4596, 0.196, 0.1887], ["O", 0.1211, 0.2949, 0.3551], ["B", 0.1524, 0.5709, 0.7403], ["O", 0.6211, 0.3557, 0.9898], ["O", 0.994, 0.5375, 0.9656], ["O", 0.317, 0.7716, 0.8096], ["O", 0.2684, 0.3754, 0.4291], ["O", 0.2791, 0.9108, 0.2997], ["B", 0.8847, 0.6666, 0.8117]]}, "run_times": ["r²SCAN and HSE06 on the channel's crystal in our DFT code (4 atoms): 11 s on 16 vCPUs (Intel Xeon).", "melt, quench and vibrations of the glass with PET-MAD, 6 runs (127 atoms): 3,410 to 4,682 s each on 4 vCPUs (AMD EPYC).", "r²SCAN relaxation of the glass in our DFT code, 6 runs (127 atoms): 253 to 1,077 s each on 16 vCPUs (AMD EPYC, Intel Xeon).", "levels of the glass in our DFT code, once with HSE06 and twice with dielectric-dependent PBE0, 6 runs (127 atoms): 277 to 637 s each on 16 vCPUs (AMD EPYC, Intel Xeon).", "melt and quench of the insulator on the channel with PET-MAD, 10 runs (311 atoms): 956 to 3,292 s each on 16 vCPUs (AMD EPYC, Intel Xeon).", "r²SCAN relaxation of the stack in our DFT code, 10 runs (401 atoms): 526 to 1,733 s each on 16 vCPUs (AMD EPYC, Intel Xeon)."]}